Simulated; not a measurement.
{"formula": "Ba4SbAsO", "space_group": "Cmcm", "property": "band gap under pressure", "method": {"name": "r²SCAN+rVV10, from cells of slightly less and more volume with the shape and atoms relaxed, at 0 K", "program": "dft", "known_error": "In our tests of r²SCAN on nine mostly stiff crystals without moments, the gap's dE/d ln V was on average 1.0 eV from the measured one and its dE/dP 7 meV per GPa, though a soft crystal's error per GPa can be many times that."}, "notes": ["The slopes leave out spin–orbit coupling, which can change them.", "The remaining notes are on the crystal's structure and ground state.", "Without spin–orbit coupling, a narrow gap in r²SCAN+rVV10 of a compound of Sb, Te, Hg or Tl can be too wide as well as too narrow.", "With spin–orbit coupling a gap in r²SCAN+rVV10 is usually too narrow, so it needn't be nearer the real one than the gap without."], "values": {"gap_slope_with_pressure_meV_per_GPa": -41.4, "gap_slope_with_log_volume_eV": 1.67, "least_direct_gap_slope_with_log_volume_eV": 1.67, "hydrostatic_bulk_modulus_GPa": 40.2}, "structure": {"cell": {"a": 7.315, "b": 17.882, "c": 7.348}, "sites": [["Ba", "4c", 0, 0.0669, 0.25], ["Ba", "4c", 0, 0.4161, 0.25], ["Ba", "8d", 0.25, 0.25, 0], ["Sb", "4c", 0, 0.6104, 0.25], ["As", "4c", 0, 0.8834, 0.25], ["O", "4c", 0, 0.2621, 0.25]], "relaxed_in": "r²SCAN+rVV10", "starting_structure": "a calculated one from the Alexandria database"}, "ground_state": {"method": "r²SCAN+rVV10", "program": "dft", "energy_above_hull_meV_per_atom": 14, "band_gap_eV": 0.92, "band_gap_with_spin_orbit_eV": 0.79, "magnetic_order": "none"}, "notes_on_the_results": {"notes": ["With 2% less and more volume (steps of 0.02 in ln V), and the shape and atoms relaxed, the pressure changes by +0.84 and −0.77 GPa, which is a bulk modulus of 40.2 GPa. Each 1% of volume changes a by 0.29%, b by 0.39% and c by 0.32%.", "The r²SCAN+rVV10 gap changes by −33 meV when squeezed and by +34 meV when stretched, so dE/d ln V is 1.67 eV and dE/dP is −41.4 meV per GPa.", "The gap stays direct, so the least direct gap has nearly the same slope.", "The remaining notes are on the crystal's structure and ground state.", "The crystal lies 14 meV per atom above another structure of this formula, one from OQMD in space group I4mm."]}, "run_times": {"this_property": ["r²SCAN+rVV10 relaxation in a fixed cell, 6 runs (14 atoms, 90 k-points): from 6 s (1 step) to 34 s (6 steps) on 16 vCPUs, summing to 1.8 min.", "r²SCAN+rVV10 single point with band energies, 3 runs (14 atoms, bands at 25 k-points): from 5 s (24 k-points) to 23 s (75 k-points) on 16 vCPUs, summing to 33 s.", "Together these used 38 vCPU-minutes."]}}